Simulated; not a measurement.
{"formula": "Y2MnNi9", "space_group": "P4/mmm", "property": "relaxed structure and formation energy", "method": {"name": "r²SCAN", "program": "dft", "known_error": "On magnetic metals in our tests, it missed measured formation enthalpies by 0.08 eV per atom and volumes by 2% on average. Its competing phases and elements may have used any of our builds. Put on one zero, their energies agreed within 0.13 meV per atom in nine of ten, but about one magnetic run in fifty ended in another state."}, "notes": ["The hull is built from a list of measured and predicted phases of these elements, in the same method. Most of those were relaxed by a learned potential and then loosely by DFT, which in a few left the potential's cell as it was.", "In our tests the cohesive energies of 22 transition metals missed by 0.4 eV per atom on average, and a compound carries its elements' errors in proportion.", "The states at the Fermi level are averaged over about 0.1 eV.", "A label such as Ni1 counts that element's sites, in the structure's order.", "The formation energy is relative to hcp Y (ferromagnetic in r²SCAN, unlike the real metal; the moments lower that metal by about 40 meV per Y atom), antiferromagnetic δ-Mn (lower in r²SCAN than its usual form) and ferromagnetic fcc Ni.", "Our list of phases has no other structure of this formula, so none was compared.", "r²SCAN can give a metal moments that are too large, or that the real one lacks, and can choose the wrong order."], "caution": "Some of these results are doubtful; see the notes after them.", "structure": {"cell": {"a": 3.764, "c": 11.097}, "sites": [["Y", "2g", 0, 0, 0.325], ["Mn", "1a", 0, 0, 0], ["Ni", "1c", 0.5, 0.5, 0], ["Ni", "2e", 0, 0.5, 0.5], ["Ni", "2h", 0.5, 0.5, 0.3262], ["Ni", "4i", 0, 0.5, 0.1463]], "relaxed_in": "r²SCAN", "before_relaxation": {"source": "a guess, made by putting other elements into a known structure and scaling its cell", "space_group": "P4/mmm", "cell": {"a": 3.745, "c": 11.222}, "sites": [["Y", "2g", 0, 0, 0.331], ["Mn", "1a", 0, 0, 0], ["Ni", "1c", 0.5, 0.5, 0], ["Ni", "2e", 0, 0.5, 0.5], ["Ni", "2h", 0.5, 0.5, 0.3314], ["Ni", "4i", 0, 0.5, 0.1625]]}}, "values": {"formation_energy_eV_per_atom": -0.133, "energy_above_hull_meV_per_atom": 181, "cohesive_energy_eV_per_atom": 4.58, "band_gap_eV": 0.0, "states_at_fermi_level_per_eV_per_atom": 0.68, "unenhanced_sommerfeld_coefficient_mJ_per_K2_per_mol_of_atoms": 1.59, "density_g_per_cm3": 8.04, "volume_Å3_per_atom": 13.1, "magnetic_order": "ferromagnetic", "kind_of_order_is_decided_in_this_method": false, "net_moment_μB_per_formula_unit": 6.71, "dimensions_of_bonding": 3, "is_polar": false, "nearest_neighbours_Å": {"Mn–Ni": 2.49, "Ni–Ni": 2.49, "Y–Ni": 2.66}, "neighbours": {"Y": "12 Ni (4 at 2.66, 4 at 2.70 and 4 at 2.73 Å) [cuboctahedron]", "Mn": "12 Ni (8 at 2.49 and 4 at 2.66 Å) [cuboctahedron]", "Ni1": "8 Ni at 2.49 Å and 4 Mn at 2.66 Å [cuboctahedron]", "Ni2": "8 Ni (4 at 2.66 and 4 at 2.69 Å) and 4 Y at 2.70 Å [cuboctahedron]", "Ni3": "4 Y at 2.66 Å and 8 Ni (4 at 2.69 and 4 at 2.74 Å) [cuboctahedron]", "Ni4": "2 Mn at 2.49 Å, 8 Ni (2 at 2.49, 4 at 2.66 and 2 at 2.74 Å) and 2 Y at 2.73 Å [cuboctahedron]"}, "shortest_distances_of_other_pairs_Å": {"Y–Mn": 3.61, "Y–Y": 3.76, "Mn–Mn": 3.76}, "lowest_mixture_of_other_formulas": [{"formula": "Y5Ni19", "space_group": "R-3m", "share_of_atoms": 0.667, "formation_energy_eV_per_atom": -0.325, "structure_is_by_analogy": true}, {"formula": "MnNi", "space_group": "Pm-3m", "share_of_atoms": 0.167, "formation_energy_eV_per_atom": -0.292, "structure_is_from": "the Materials Project"}, {"formula": "YNi5", "space_group": "P6/mmm", "share_of_atoms": 0.167, "formation_energy_eV_per_atom": -0.292, "structure_is_from": "the Materials Project"}], "energy_above_that_mixture_meV_per_atom": 181}, "notes_on_the_results": {"notes": ["DFT reaches this structure both by itself and after a learned potential has taken the relaxation's first steps. No distortion of lower symmetry was looked for, except any that an order of spins or orbitals brings, so the crystal may be unstable against one.", "The magnetic order is undecided, since the lowest states are too close to rank with confidence."]}, "run_times": {"relaxation_and_ground_state": ["The learned potential PET-OMat, first guess at the structure, which DFT may not use (12 atoms): 8 s on 4 vCPUs (AMD EPYC).", "r²SCAN single point, 4 runs (12 atoms, spin-polarised): from 18 s (64 k-points) to 32 s (288 k-points, light settings) on 4 vCPUs (Intel Xeon), summing to 1.7 min.", "r²SCAN single point, 11 runs (spin-polarised): from 12 s (12 atoms, 484 k-points, light settings) to 2.3 min (48 atoms, 121 k-points, light settings) on 16 vCPUs, summing to 8.3 min.", "r²SCAN relaxation, 4 runs (spin-polarised): from 13 s (12 atoms, 100 k-points, 5 steps) to 77 s (48 atoms, 98 k-points, 4 steps) on 16 vCPUs, summing to 2.1 min.", "r²SCAN single point with band energies (12 atoms, 784 k-points, bands at 149 k-points, spin-polarised): 23 s on 16 vCPUs (AMD EPYC).", "Together these used 3.0 vCPU-hours."]}}